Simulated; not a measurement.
{"material": "amorphous SiO₂/largely crystalline HfO₂ with an oxide layer of 50% Tm and 50% Zr", "family": "dipole layers between amorphous silica and largely crystalline hafnia", "design": {"dopant": "Tm", "codopant": "Zr", "share": 50}, "added_cations_1e14_per_cm2": {"Tm": 3.63, "Zr": 3.63}, "method": "Learned potentials made this structure. NEP89 quenched the two films, and PET-MAD relaxed them, and then, with every mass set to 25 u, melted the middle of the stack at 5000 K, held it at 3200 K for 4.5 ps, cooled it to 1400 K in 9 ps and then to 100 K, and relaxed it. r²SCAN in our DFT code at 500 eV (PAW, Γ point, dipole correction) then relaxed it for up to 12 steps, towards 0.12 eV/Å. Atoms tagged 0 stayed where the potentials put them, and those tagged 2 moved as one body. The undoped stacks' and crystalline oxides' values were calculated beforehand in our DFT code, with the same PAW files. A threshold shift is the vacuum step of a blank, which is the same stack with a layer of HfO₂, less this stack's. The learned potential is poor for open 4f shells, so it melted Lu in place of Tm, and only the DFT relaxation tells the two apart. There Tm is trivalent, with its 4f electrons held in the core, so their levels are left out of the gap.", "check_against_measurements": "This method missed its check: for six elements, differences between mean shifts were 0.32 V off, where 0.25 was allowed and predicting no change gives 0.44. That supports a large change's direction, and not its size. The other quantities are unchecked. No measured shift was compared for Tm. No measured shift was compared for Zr.", "limits": "There is no silicon channel, gate metal or fixed charge, and the layer was put at the interface by hand. The potentials have no explicit long-range electrostatics. PET-MAD's energies favour large dipoles more than r²SCAN's do, so it probably exaggerates differences between layers. The slab's free faces can set its gap. The melt's height is fixed by an assumed volume for each oxide, which the added thickness mostly repeats.", "note": "This is one small glass. Its step scatters from glass to glass by 0.6 to 1.2 V, depending on the layer, so only the mean of many is a prediction. A state's shares are as our DFT code divides it among the atoms, and another division would give other shares.", "caution": "Some of these results are doubtful; see the notes after them.", "zero_of_the_shifts": "The blank only adds HfO₂ to HfO₂, which should shift nothing, yet its vacuum step lies 0.26 ± 0.05 V from that of the stack with no layer, for an unknown cause. So the zero of these shifts is unsure by about that much, and those from the blank were mostly more negative than the measured ones. This layer's mean shift is negative from the blank and positive from the stack with no layer, so the calculation doesn't show which way it moves a threshold.", "threshold_shift_of_all_cells_V": {"mean": -0.135, "standard_error": 0.071, "cells": 128, "mean_from_the_stack_with_no_layer": 0.13}, "r2SCAN": {"vacuum_step_hafnia_less_silica_eV": -0.96, "slab_gap_eV": 3.966, "highest_filled_state_shares": {"O": 0.96, "Si": 0.0, "Hf": 0.04, "Tm": 0.0, "Zr": 0.0}, "lowest_empty_state_shares": {"O": 0.34, "Si": 0.01, "Hf": 0.26, "Tm": 0.0, "Zr": 0.39}, "threshold_shift_V": -0.33, "largest_force_left_eV_per_angstrom": 0.11, "dopants": {"Tm": {"effective_coordination_number": 5.23, "oxygen_bond_angstrom": 2.215, "share_of_its_oxygens_on_Si": 0.81, "share_of_its_oxygens_on_Hf": 0.38}, "Zr": {"effective_coordination_number": 4.71, "oxygen_bond_angstrom": 2.052, "share_of_its_oxygens_on_Si": 0.13, "share_of_its_oxygens_on_Hf": 0.6}}, "Si_O_Si_bridges": 38, "oxygens_on_one_Si": 20, "O_O_bonds": 0}, "structure_from_the_learned_potentials": {"cell_angstrom": [10.5, 10.5, 29.0], "elements": "O O O Si O Si Si Si Si O O O Si O O Si O O Si O Si O O Si O Si O Si O Si O O O O O Si O O Si O Si O O O O O O Si O O O O O O O Si O Si Si Si Si O Si O O O O O Si O O O O Hf O Hf Hf O O O O O O O O O Hf Hf O O O Hf O Hf O O O O Hf O Hf O O O Hf O Hf Hf O O O O Hf Hf Hf O Hf Hf O Hf O O O Hf Hf Hf O O O Hf O Hf O O O O O O O O Hf O O O O O Tm Zr Tm Tm O O O O O O O O Zr O Zr Zr O Tm O O", "tags": "1010011110010111110000110000100011111101010100100001000111101011010101002212212212222111212111222221221121112122122111121111221212211121211112221111111111111111111111", "positions_angstrom": [[3.241, 5.329, 9.823], [8.64, 5.703, 7.499], [2.426, 9.879, 9.113], [5.654, 4.928, 6.689], [6.681, 10.021, 8.799], [6.013, 0.962, 9.103], [9.768, 5.73, 15.141], [3.644, 6.674, 10.592], [1.732, 4.862, 9.245], [6.353, 4.644, 8.136], [8.553, 8.902, 7.381], [7.389, 8.77, 15.929], [1.719, 0.686, 8.48], [9.282, 2.062, 11.039], [6.891, 6.644, 11.709], [10.094, 0.74, 10.542], [4.79, 0.689, 10.164], [0.233, 0.065, 11.88], [2.967, 1.622, 5.911], [2.766, 3.223, 5.6], [8.082, 9.222, 8.878], [2.188, 3.916, 7.969], [7.972, 7.908, 9.784], [7.582, 2.016, 16.068], [8.873, 7.211, 5.352], [7.969, 4.474, 8.346], [9.904, 9.843, 5.34], [2.728, 4.519, 6.554], [6.682, 1.003, 15.093], [0.227, 0.651, 5.881], [0.451, 7.987, 6.721], [4.494, 1.259, 5.418], [7.068, 3.106, 12.185], [9.205, 10.218, 9.634], [8.228, 4.259, 9.937], [2.948, 8.399, 9.259], [0.983, 1.344, 9.793], [9.436, 9.946, 14.665], [8.563, 2.838, 5.958], [5.828, 0.489, 12.718], [8.208, 5.837, 5.928], [3.206, 10.307, 12.267], [2.876, 1.287, 7.505], [4.073, 2.187, 12.336], [8.455, 3.114, 7.572], [5.592, 3.574, 5.824], [1.511, 7.426, 13.074], [9.53, 8.482, 6.167], [0.432, 0.506, 7.496], [6.58, 5.996, 5.881], [1.726, 0.815, 5.219], [4.451, 7.861, 9.755], [4.114, 5.325, 6.815], [0.811, 6.047, 8.508], [7.326, 1.817, 5.543], [8.174, 7.566, 11.356], [9.184, 1.703, 15.916], [4.479, 0.678, 11.788], [10.314, 0.668, 15.36], [1.43, 6.865, 7.256], [7.887, 2.889, 10.816], [1.761, 5.754, 6.104], [5.737, 6.61, 12.816], [0.936, 4.319, 10.5], [8.563, 4.352, 5.272], [4.248, 6.405, 12.072], [5.712, 1.647, 7.656], [2.243, 7.583, 10.531], [5.797, 2.002, 6.085], [9.661, 7.022, 11.66], [2.737, 7.598, 7.886], [9.898, 2.016, 5.577], [8.197, 3.087, 21.968], [9.671, 10.086, 23.352], [0.392, 10.287, 16.652], [9.673, 3.086, 23.352], [1.834, 8.336, 22.249], [7.736, 8.35, 20.274], [0.467, 4.834, 23.72], [2.947, 6.586, 21.965], [6.759, 10.044, 18.337], [5.668, 6.588, 21.771], [8.526, 1.338, 23.781], [3.275, 4.836, 23.779], [8.195, 6.59, 21.969], [0.785, 2.618, 18.332], [6.157, 3.002, 19.211], [0.669, 0.434, 18.767], [0.466, 8.337, 23.723], [2.848, 8.852, 15.514], [5.667, 10.087, 21.772], [3.674, 10.402, 19.55], [0.993, 1.264, 14.481], [6.511, 5.137, 15.751], [0.42, 3.086, 21.764], [5.715, 1.336, 23.728], [2.949, 3.087, 21.964], [8.526, 8.339, 23.781], [4.421, 3.085, 23.355], [1.808, 3.781, 13.359], [7.084, 1.338, 22.256], [3.274, 1.337, 23.778], [6.047, 6.77, 19.02], [9.884, 7.386, 15.007], [7.086, 4.838, 22.255], [0.558, 7.565, 17.423], [8.012, 6.461, 19.577], [8.114, 10.29, 19.692], [0.418, 10.085, 21.766], [7.302, 4.588, 20.061], [0.418, 6.587, 21.766], [8.527, 4.839, 23.78], [9.394, 8.613, 16.607], [7.082, 8.338, 22.258], [1.836, 4.835, 22.249], [2.764, 4.257, 17.362], [4.548, 5.723, 18.228], [10.191, 3.345, 19.827], [5.362, 6.707, 16.517], [4.418, 10.086, 23.356], [9.6, 9.624, 18.547], [4.484, 1.741, 19.164], [4.372, 4.256, 19.588], [5.829, 2.452, 13.636], [1.835, 1.337, 22.249], [9.671, 6.587, 23.352], [9.733, 5.229, 19.032], [5.716, 4.836, 23.725], [1.568, 4.453, 19.934], [4.419, 6.585, 23.355], [5.67, 3.086, 21.771], [6.289, 8.302, 17.586], [2.774, 6.739, 18.217], [7.273, 2.23, 17.626], [3.273, 8.336, 23.777], [1.868, 9.272, 19.519], [0.466, 1.338, 23.72], [7.048, 1.464, 20.209], [0.567, 5.134, 16.032], [2.074, 1.35, 20.158], [2.824, 3.032, 19.052], [2.946, 10.087, 21.965], [8.195, 10.088, 21.968], [5.714, 8.336, 23.73], [3.192, 6.05, 14.8], [4.402, 3.325, 14.818], [1.856, 1.636, 12.626], [1.05, 5.639, 17.957], [10.285, 8.713, 13.002], [6.988, 9.619, 14.02], [8.23, 7.429, 17.848], [9.634, 1.387, 19.817], [8.141, 8.854, 12.379], [8.399, 5.522, 15.989], [2.622, 0.354, 17.861], [7.161, 3.301, 15.122], [4.329, 8.919, 18.302], [9.771, 5.051, 13.715], [2.657, 4.216, 15.08], [5.997, 5.429, 13.842], [3.226, 7.808, 13.94], [2.389, 8.682, 17.447], [5.419, 8.04, 13.572], [0.646, 5.472, 12.253], [7.021, 1.957, 9.832], [5.793, 4.298, 17.465]]}, "structure_after_r2SCAN": {"cell_angstrom": [10.5, 10.5, 29.0], "elements": "O O O Si O Si Si Si Si O O O Si O O Si O O Si O Si O O Si O Si O Si O Si O O O O O Si O O Si O Si O O O O O O Si O O O O O O O Si O Si Si Si Si O Si O O O O O Si O O O O Hf O Hf Hf O O O O O O O O O Hf Hf O O O Hf O Hf O O O O Hf O Hf O O O Hf O Hf Hf O O O O Hf Hf Hf O Hf Hf O Hf O O O Hf Hf Hf O O O Hf O Hf O O O O O O O O Hf O O O O O Tm Zr Tm Tm O O O O O O O O Zr O Zr Zr O Tm O O", "tags": "1010011110010111110000110000100011111101010100100001000111101011010101002212212212222111212111222221221121112122122111121111221212211121211112221111111111111111111111", "positions_angstrom": [[3.244, 5.322, 9.797], [8.64, 5.703, 7.499], [2.419, 9.879, 9.109], [5.654, 4.928, 6.689], [6.681, 10.021, 8.799], [6.02, 0.967, 9.091], [9.737, 5.84, 14.99], [3.691, 6.673, 10.52], [1.734, 4.855, 9.228], [6.353, 4.644, 8.136], [8.553, 8.902, 7.381], [7.345, 8.896, 15.778], [1.719, 0.686, 8.48], [9.285, 2.066, 11.022], [7.001, 6.581, 11.673], [10.087, 0.746, 10.514], [4.766, 0.71, 10.103], [0.245, 0.09, 11.834], [2.967, 1.622, 5.911], [2.766, 3.223, 5.6], [8.082, 9.222, 8.878], [2.188, 3.916, 7.969], [7.966, 7.878, 9.724], [7.604, 2.145, 15.946], [8.873, 7.211, 5.352], [7.969, 4.474, 8.346], [9.904, 9.843, 5.34], [2.728, 4.519, 6.554], [6.72, 1.112, 14.984], [0.227, 0.651, 5.881], [0.451, 7.987, 6.721], [4.494, 1.259, 5.418], [7.093, 3.153, 12.154], [9.206, 10.214, 9.621], [8.248, 4.266, 9.926], [2.969, 8.411, 9.243], [0.987, 1.362, 9.782], [9.405, 10.068, 14.501], [8.563, 2.838, 5.958], [5.804, 0.558, 12.642], [8.208, 5.837, 5.928], [3.176, 10.397, 12.186], [2.876, 1.287, 7.505], [4.074, 2.274, 12.218], [8.455, 3.114, 7.572], [5.592, 3.574, 5.824], [1.568, 7.431, 13.031], [9.53, 8.482, 6.167], [0.432, 0.506, 7.496], [6.58, 5.996, 5.881], [1.726, 0.815, 5.219], [4.483, 7.871, 9.69], [4.114, 5.325, 6.815], [0.811, 6.047, 8.508], [7.326, 1.817, 5.543], [8.237, 7.552, 11.284], [9.205, 1.812, 15.791], [4.457, 0.75, 11.719], [10.31, 0.772, 15.191], [1.43, 6.865, 7.256], [7.895, 2.9, 10.795], [1.761, 5.754, 6.104], [5.797, 6.614, 12.722], [0.959, 4.264, 10.47], [8.563, 4.352, 5.272], [4.32, 6.403, 11.977], [5.712, 1.647, 7.656], [2.292, 7.582, 10.515], [5.797, 2.002, 6.085], [9.75, 7.068, 11.536], [2.737, 7.598, 7.886], [9.898, 2.016, 5.577], [8.074, 3.291, 21.742], [9.548, 10.29, 23.127], [0.412, 10.371, 16.455], [9.55, 3.29, 23.127], [1.711, 8.54, 22.024], [7.598, 8.564, 20.033], [0.344, 5.038, 23.495], [2.824, 6.79, 21.739], [6.653, 10.259, 18.103], [5.545, 6.792, 21.545], [8.403, 1.541, 23.556], [3.152, 5.04, 23.553], [8.072, 6.793, 21.743], [0.723, 2.785, 18.148], [6.066, 3.19, 19.021], [0.596, 0.608, 18.574], [0.343, 8.541, 23.498], [2.857, 8.932, 15.355], [5.544, 10.29, 21.546], [3.606, 10.582, 19.359], [0.982, 1.393, 14.326], [6.507, 5.258, 15.643], [0.297, 3.289, 21.539], [5.592, 1.54, 23.502], [2.826, 3.29, 21.739], [8.403, 8.542, 23.556], [4.298, 3.289, 23.129], [1.805, 3.866, 13.258], [6.961, 1.541, 22.031], [3.15, 1.541, 23.552], [5.986, 6.904, 18.83], [9.837, 7.495, 14.834], [6.962, 5.041, 22.029], [0.484, 7.715, 17.263], [7.939, 6.638, 19.404], [8.003, 10.504, 19.456], [0.295, 10.289, 21.54], [7.226, 4.762, 19.855], [0.295, 6.791, 21.54], [8.404, 5.043, 23.555], [9.344, 8.746, 16.448], [6.959, 8.542, 22.032], [1.713, 5.039, 22.024], [2.712, 4.405, 17.217], [4.469, 5.897, 18.017], [10.072, 3.514, 19.601], [5.362, 6.862, 16.345], [4.295, 10.29, 23.13], [9.489, 9.852, 18.297], [4.399, 1.926, 18.973], [4.299, 4.465, 19.412], [5.81, 2.523, 13.574], [1.712, 1.541, 22.023], [9.548, 6.791, 23.127], [9.646, 5.409, 18.824], [5.592, 5.04, 23.5], [1.457, 4.651, 19.74], [4.295, 6.789, 23.13], [5.547, 3.289, 21.545], [6.236, 8.467, 17.435], [2.705, 6.902, 18.018], [7.312, 2.422, 17.498], [3.15, 8.54, 23.551], [1.773, 9.449, 19.333], [0.343, 1.541, 23.495], [6.948, 1.658, 20.003], [0.547, 5.274, 15.864], [1.997, 1.526, 19.956], [2.756, 3.227, 18.923], [2.823, 10.291, 21.74], [8.072, 10.291, 21.743], [5.591, 8.54, 23.504], [3.277, 6.064, 14.744], [4.354, 3.309, 14.749], [1.835, 1.765, 12.45], [0.98, 5.804, 17.786], [10.342, 8.731, 12.922], [7.041, 9.721, 13.867], [8.18, 7.6, 17.69], [9.559, 1.559, 19.626], [8.192, 8.856, 12.271], [8.392, 5.65, 15.877], [2.566, 0.501, 17.666], [7.155, 3.421, 15.013], [4.253, 9.064, 18.162], [9.716, 5.135, 13.579], [2.654, 4.252, 15.0], [5.961, 5.409, 13.74], [3.3, 7.806, 13.863], [2.316, 8.852, 17.269], [5.5, 8.053, 13.449], [0.692, 5.504, 12.188], [7.026, 1.956, 9.827], [5.694, 4.418, 17.283]]}, "notes_on_the_results": {"known_limit": "Where our DFT code holds a lanthanide's 4f shell in the core, it uses pslibrary's PAW files with an added f projector. That projector was set by agreement with VASP, so a repeat in VASP isn't wholly independent. "}, "run_times": ["melt and quench of 2 cells with the learned potential PET-MAD, 64 runs (166 atoms): 2,627 to 6,850 s each on 4 vCPUs (AMD EPYC, Intel Xeon).", "r²SCAN relaxation in our DFT code, 128 runs (166 atoms): 137 to 1,995 s each on 16 vCPUs (AMD EPYC, Intel Xeon).", "HSE06 single point in our DFT code, 4 runs (166 atoms): 693 to 1,357 s each on 16 vCPUs (AMD EPYC, Intel Xeon)."]}